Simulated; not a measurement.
{"formula": "Sc2HfInC", "space_group": "P4/mmm", "property": "orbital make-up of the electronic states", "method": {"name": "r²SCAN, with Löwdin's projections of the states", "program": "our DFT code", "known_error": "In our tests on 61 crystals, our DFT code and VASP agreed within 0.05 eV on a centre and 1 point on a share nine times in ten, but another choice of orbitals often changes a share by 10 to 60% of itself, and typically moves a centre by 0.1 eV, or by 0.3 for an early metal's d and 0.7 for a metal's p."}, "notes": ["Our DFT code projects the states on free atoms' orbitals, made orthogonal by Löwdin's method, and our own script averages over energy, so counts and shares are approximate.", "A shell's centre is the mean energy of the middle 80% of its filled states, over all its element's atoms, and its marks are the means around their 10% and 90% points. Its count includes its share of the bonds, so a formally empty shell has one too.", "Energies are from the Fermi level, and states are counted down to −17 eV. A shell may have gaps between its marks, so its centre is a mean and needn't be a level. Weight in a distant band can pull a mark far out, and the centre too.", "Densities of states are of both spins, and are converged to about 5%, except beside narrow peaks and in dips. Those at the Fermi level are averaged over about 0.1 eV, so beside a steep edge they take in its tail.", "The rest of the states lies in shells that aren't named, such as most elements' outer s, or in no orbital, as between the atoms. Most metals' empty p shells aren't projected on, so their neighbours' counts and shares take in part of that weight.", "The d shell of Sc is wide enough to take in part of the neighbours' states, so its weight in the filled states and at the Fermi level can be too high.", "These states are calculated without spin–orbit coupling, which would split Hf 5d and In 5p."], "values": {"filled_shells": {"Sc 3d": {"electrons_per_atom": 1.8, "centre_eV": -2.26, "lower_mark_eV": null, "upper_mark_eV": -0.5}, "Hf 5d": {"electrons_per_atom": 2.9, "centre_eV": -2.53, "lower_mark_eV": null, "upper_mark_eV": -0.5}, "In 5s": {"electrons_per_atom": 1.2, "centre_eV": -6.29, "lower_mark_eV": -7.0, "upper_mark_eV": -4.1}, "In 5p": {"electrons_per_atom": 2.8, "centre_eV": -2.17, "lower_mark_eV": -4.4, "upper_mark_eV": -1.3}, "C 2p": {"electrons_per_atom": 3.5, "centre_eV": -3.15, "lower_mark_eV": -4.6, "upper_mark_eV": -1.9}}, "states_at_the_fermi_level_per_eV_per_atom": 0.39, "mean_states_per_eV_per_atom_in_ranges_from_the_fermi_level": {"−1.5 to 0 eV": 0.4, "−0.3 to 0 eV": 0.35, "0 to 0.3 eV": 0.44, "0 to 1.5 eV": 0.78}, "shares_at_the_fermi_level_percent": {"Sc 3d": 54, "Hf 5d": 39, "C 2p": 3, "In 5p": 1, "the rest": 4}, "states_at_the_fermi_level_per_eV_per_atom_of_its_element": {"Sc 3d": 0.52, "Hf 5d": 0.75, "In 5s": 0.002, "In 5p": 0.016, "C 2p": 0.051}}, "structure": {"cell": {"a": 4.523, "c": 4.511}, "sites": [["Sc", "2e", 0, 0.5, 0.5], ["Hf", "1a", 0, 0, 0], ["In", "1c", 0.5, 0.5, 0], ["C", "1b", 0, 0, 0.5]], "relaxed_in": "r²SCAN", "starting_structure": "a calculated one from the Alexandria database"}, "ground_state": {"method": "r²SCAN", "program": "our DFT code", "energy_above_hull_meV_per_atom": 25, "magnetic_order": "none"}, "notes_on_the_results": {"notes": ["Part of Sc 3d lies far down, among the s bands, which pull its lower mark down to −6.4 eV, so that isn't given as a value.", "Part of Hf 5d lies far down, among the s bands, which pull its lower mark down to −6.9 eV, so that isn't given as a value.", "Within 1.5 eV of the Fermi level the density of states, per eV and atom and averaged over about 0.1 eV, is highest (2.04) at +1.45 eV. Within 1.5 eV of the Fermi level it is lowest (0.086) at −0.75 eV."]}, "run_times": {"this_property": ["Our DFT code, r²SCAN single point with density of states (5 atoms, 8×8×8 k-mesh, 15×15×15 k-mesh for the density of states): 30 s on 4 vCPUs (AMD EPYC)."]}}